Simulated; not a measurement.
{"material": "amorphous SiO₂/largely crystalline HfO₂ with an oxide layer of 75% C and 25% Lu", "family": "dipole layers between amorphous silica and largely crystalline hafnia", "design": {"dopant": "Lu", "codopant": "C", "share": 75}, "added_cations_1e14_per_cm2": {"C": 5.44, "Lu": 1.81}, "method": "Learned potentials made this structure. NEP89 quenched the two films, and PET-MAD relaxed them, and then, with every mass set to 25 u, melted the middle of the stack at 5000 K, held it at 3200 K for 4.5 ps, cooled it to 1400 K in 9 ps and then to 100 K, and relaxed it. r²SCAN at 500 eV (PAW, Γ point, dipole correction) then relaxed it for up to 12 steps, towards 0.12 eV/Å. Atoms tagged 0 stayed where the potentials put them, and those tagged 2 moved as one body. The undoped stacks' and crystalline oxides' values were calculated beforehand in the DFT code, with the same PAW files. A threshold shift is the vacuum step of a blank, which is the same stack with a layer of HfO₂, less this stack's. In trials with C alone, no chain of bonds joined the silica to the hafnia in 12 of 16 cells. The shift of such a cell is that of two separate faces with the oxide between them, and not of a bonded gate stack. About half of the carbon was free CO₂.", "check_against_measurements": "This method missed its check: for six elements, differences between mean shifts were 0.32 V off, where 0.25 was allowed and predicting no change gives 0.44. That supports a large change's direction, and not its size. The other quantities are unchecked. No measured shift was compared for C. No measured shift was compared for Lu.", "limits": "There is no silicon channel, gate metal or fixed charge, and the layer was put at the interface by hand. The potentials have no explicit long-range electrostatics. PET-MAD's energies favour large dipoles more than r²SCAN's do, so it probably exaggerates differences between layers. The slab's free faces can set its gap. The melt's height is fixed by an assumed volume for each oxide, which the added thickness mostly repeats.", "note": "This is one small glass. Its step scatters from glass to glass by 0.6 to 1.2 V, depending on the layer, so only the mean of many is a prediction. A state's shares are as the DFT code divides it among the atoms, and another division would give other shares.", "zero_of_the_shifts": "The blank only adds HfO₂ to HfO₂, which should shift nothing, yet its vacuum step lies 0.26 ± 0.05 V from that of the stack with no layer, for an unknown cause. So the zero of these shifts is unsure by about that much, and those from the blank were mostly more negative than the measured ones.", "threshold_shift_of_all_cells_V": {"mean": -0.466, "standard_error": 0.112, "cells": 119, "mean_from_the_stack_with_no_layer": -0.196}, "r2SCAN": {"vacuum_step_hafnia_less_silica_eV": -0.83, "slab_gap_eV": 3.958, "highest_filled_state_shares": {"O": 0.94, "Si": 0.01, "Hf": 0.01, "C": 0.04, "Lu": 0.0}, "lowest_empty_state_shares": {"O": 0.38, "Si": 0.0, "Hf": 0.62, "C": 0.0, "Lu": 0.0}, "threshold_shift_V": -0.588, "largest_force_left_eV_per_angstrom": 0.084, "dopants": {"C": {"effective_coordination_number": 2.45, "oxygen_bond_angstrom": 1.22, "share_of_its_oxygens_on_Si": 0.07, "share_of_its_oxygens_on_Hf": 0.47}, "Lu": {"effective_coordination_number": 5.14, "oxygen_bond_angstrom": 2.226, "share_of_its_oxygens_on_Si": 0.67, "share_of_its_oxygens_on_Hf": 0.22}}, "Si_O_Si_bridges": 44, "oxygens_on_one_Si": 8, "O_O_bonds": 0}, "structure_from_the_learned_potentials": {"cell_angstrom": [10.5, 10.5, 30.0], "elements": "O O O O O O Si O O O O O Si Si O O Si O O Si O O Si Si O O O Si O Si Si O O O O O Si O O O Si O O Si Si Si O Si Si Si Si Si O O Si Si O O O O O Si O O Si O O O O O O O Hf O Hf Hf O Hf Hf Hf O Hf O O O O O O O Hf Hf O Hf Hf O O O O Hf O O O Hf O O O O Hf O O O O O Hf O O O Hf Hf Hf O Hf O O O Hf Hf O O O O O O O O O O Hf Hf O O O Hf O C O O O C C O O C O C O Lu O O O O O C O O O Lu", "tags": "11011101000011110100001111110101011001101010001011111001111110011000000121112121222212212121211121221121211211122111211112222122112212222121112211111111111111111111111", "positions_angstrom": [[7.368, 2.845, 12.155], [3.197, 0.709, 13.293], [5.738, 10.232, 6.307], [5.998, 7.627, 13.046], [5.127, 4.969, 13.6], [4.215, 0.688, 10.739], [6.43, 6.566, 7.535], [1.477, 8.107, 12.062], [1.25, 0.537, 7.42], [0.655, 1.933, 5.3], [3.642, 8.702, 6.745], [6.142, 5.999, 9.057], [3.994, 3.793, 13.266], [5.189, 6.97, 10.001], [10.074, 1.306, 9.066], [5.582, 10.303, 12.626], [0.728, 7.141, 7.936], [2.203, 1.764, 9.502], [9.621, 7.134, 5.39], [8.644, 1.46, 8.275], [10.139, 5.967, 7.694], [3.02, 0.403, 5.627], [5.805, 6.053, 12.601], [9.262, 9.841, 11.804], [9.92, 9.249, 13.173], [9.479, 3.7, 11.572], [10.196, 9.337, 10.588], [0.567, 8.079, 13.442], [0.461, 9.756, 5.194], [6.228, 8.922, 12.04], [0.999, 1.764, 8.457], [4.859, 6.056, 11.279], [2.16, 6.698, 7.284], [1.002, 7.376, 9.514], [7.787, 9.219, 11.788], [4.944, 6.432, 6.821], [1.363, 0.512, 5.804], [7.949, 2.289, 9.553], [9.88, 7.816, 16.518], [7.773, 0.113, 8.048], [3.184, 0.44, 9.565], [8.379, 9.39, 5.878], [7.187, 2.736, 16.413], [7.14, 9.61, 6.935], [4.124, 10.233, 6.685], [3.674, 7.267, 7.456], [4.735, 2.582, 12.402], [10.28, 2.947, 6.285], [1.156, 8.622, 10.538], [0.804, 8.622, 16.335], [2.547, 1.721, 14.425], [8.519, 2.33, 11.097], [8.876, 4.407, 14.018], [0.056, 8.493, 7.341], [9.87, 8.713, 5.888], [4.452, 0.978, 12.306], [1.143, 2.329, 13.931], [2.454, 0.946, 15.833], [7.31, 5.522, 12.229], [1.302, 8.643, 14.797], [9.148, 0.956, 11.661], [9.252, 5.818, 6.338], [8.962, 2.128, 6.823], [5.712, 8.402, 10.578], [8.173, 4.207, 12.599], [9.746, 4.379, 5.694], [3.961, 7.389, 9.051], [6.796, 8.162, 7.599], [7.65, 5.815, 6.743], [4.055, 0.388, 8.178], [0.745, 3.134, 7.6], [2.271, 9.641, 9.929], [5.239, 6.71, 23.275], [8.862, 4.657, 17.495], [6.702, 0.544, 19.966], [8.899, 5.704, 19.245], [5.239, 2.826, 24.749], [6.76, 7.701, 20.351], [3.489, 4.122, 24.379], [1.581, 1.344, 17.533], [1.739, 2.827, 24.751], [6.99, 9.374, 24.376], [10.489, 0.344, 22.99], [6.989, 2.873, 22.794], [8.774, 3.795, 20.023], [5.242, 8.079, 24.746], [5.239, 0.019, 24.801], [5.551, 5.114, 17.209], [3.487, 2.872, 22.794], [0.253, 7.839, 20.65], [3.489, 9.373, 24.376], [5.405, 9.607, 20.919], [6.987, 4.123, 24.378], [8.797, 2.658, 18.309], [8.06, 7.396, 18.477], [6.844, 2.495, 19.15], [3.489, 0.345, 22.987], [8.672, 1.136, 21.117], [8.737, 6.709, 23.276], [10.493, 8.123, 22.79], [1.594, 9.542, 21.002], [8.104, 9.713, 15.74], [10.49, 9.37, 24.377], [1.738, 1.592, 21.249], [3.49, 5.595, 22.989], [4.773, 4.222, 20.428], [6.946, 5.623, 20.088], [1.739, 6.709, 23.274], [7.757, 9.369, 19.884], [5.354, 1.778, 21.122], [0.204, 6.455, 19.292], [8.74, 8.078, 24.747], [8.739, 0.02, 24.805], [6.706, 3.698, 20.729], [3.599, 2.992, 14.639], [5.606, 8.141, 18.576], [10.49, 2.87, 22.796], [8.868, 9.228, 18.049], [0.082, 0.624, 20.638], [3.36, 2.59, 20.515], [0.054, 1.746, 18.994], [5.24, 1.46, 23.276], [3.49, 8.122, 22.792], [1.739, 5.268, 24.802], [5.239, 5.269, 24.803], [3.388, 5.706, 20.098], [1.739, 1.459, 23.278], [8.74, 2.828, 24.751], [8.782, 1.072, 14.54], [2.24, 4.172, 20.229], [8.736, 5.268, 24.805], [6.988, 5.595, 22.989], [2.096, 6.998, 21.109], [6.993, 8.123, 22.791], [1.739, 8.077, 24.745], [6.992, 0.347, 22.988], [1.74, 0.018, 24.804], [3.518, 8.928, 20.944], [10.488, 4.123, 24.38], [10.221, 9.411, 19.498], [4.838, 7.042, 21.037], [8.835, 7.044, 21.114], [8.741, 1.46, 23.279], [10.487, 5.595, 22.991], [2.984, 7.078, 17.176], [2.995, 1.566, 18.856], [0.023, 6.584, 13.784], [3.195, 6.369, 18.267], [6.338, 1.974, 16.155], [4.932, 9.226, 18.593], [0.56, 4.58, 15.653], [1.879, 7.84, 17.307], [0.733, 3.566, 16.428], [6.95, 6.277, 15.777], [8.468, 0.135, 15.121], [5.536, 1.208, 15.872], [0.693, 4.221, 13.289], [3.669, 9.169, 18.891], [0.412, 10.041, 17.053], [5.489, 10.359, 18.372], [3.684, 7.07, 16.199], [2.659, 4.436, 12.657], [6.217, 5.714, 16.499], [8.215, 0.651, 18.141], [10.335, 2.628, 16.587], [1.817, 3.409, 17.053], [9.304, 5.864, 15.611]]}, "structure_after_r2SCAN": {"cell_angstrom": [10.5, 10.5, 30.0], "elements": "O O O O O O Si O O O O O Si Si O O Si O O Si O O Si Si O O O Si O Si Si O O O O O Si O O O Si O O Si Si Si O Si Si Si Si Si O O Si Si O O O O O Si O O Si O O O O O O O Hf O Hf Hf O Hf Hf Hf O Hf O O O O O O O Hf Hf O Hf Hf O O O O Hf O O O Hf O O O O Hf O O O O O Hf O O O Hf Hf Hf O Hf O O O Hf Hf O O O O O O O O O O Hf Hf O O O Hf O C O O O C C O O C O C O Lu O O O O O C O O O Lu", "tags": "11011101000011110100001111110101011001101010001011111001111110011000000121112121222212212121211121221121211211122111211112222122112212222121112211111111111111111111111", "positions_angstrom": [[7.376, 2.807, 12.154], [3.209, 0.641, 13.163], [5.738, 10.232, 6.307], [5.994, 7.578, 13.036], [5.142, 4.905, 13.558], [4.266, 0.635, 10.685], [6.43, 6.566, 7.535], [1.55, 8.099, 12.001], [1.25, 0.537, 7.42], [0.655, 1.933, 5.3], [3.642, 8.702, 6.745], [6.142, 5.999, 9.057], [4.021, 3.733, 13.184], [5.187, 6.956, 9.997], [10.075, 1.306, 9.062], [5.634, 10.266, 12.591], [0.728, 7.141, 7.936], [2.204, 1.758, 9.501], [9.621, 7.134, 5.39], [8.644, 1.46, 8.275], [10.139, 5.967, 7.694], [3.02, 0.403, 5.627], [5.798, 6.012, 12.575], [9.291, 9.797, 11.815], [10.003, 9.215, 13.16], [9.458, 3.666, 11.488], [10.209, 9.318, 10.576], [0.657, 8.043, 13.38], [0.461, 9.756, 5.194], [6.262, 8.868, 12.04], [0.999, 1.764, 8.457], [4.838, 6.038, 11.264], [2.16, 6.698, 7.284], [0.999, 7.353, 9.509], [7.836, 9.127, 11.842], [4.944, 6.432, 6.821], [1.363, 0.512, 5.804], [7.932, 2.27, 9.542], [10.051, 7.748, 16.393], [7.773, 0.113, 8.048], [3.186, 0.433, 9.552], [8.379, 9.39, 5.878], [7.27, 2.749, 16.219], [7.14, 9.61, 6.935], [4.124, 10.233, 6.685], [3.674, 7.267, 7.456], [4.785, 2.527, 12.34], [10.28, 2.947, 6.285], [1.171, 8.616, 10.505], [0.982, 8.538, 16.231], [2.542, 1.649, 14.274], [8.509, 2.285, 11.084], [8.91, 4.393, 13.932], [0.056, 8.493, 7.341], [9.87, 8.713, 5.888], [4.505, 0.924, 12.247], [1.147, 2.252, 13.75], [2.473, 0.866, 15.67], [7.298, 5.486, 12.162], [1.463, 8.58, 14.692], [9.123, 0.906, 11.644], [9.252, 5.818, 6.338], [8.962, 2.128, 6.823], [5.758, 8.367, 10.57], [8.176, 4.184, 12.54], [9.746, 4.379, 5.694], [3.961, 7.389, 9.051], [6.796, 8.162, 7.599], [7.65, 5.815, 6.743], [4.055, 0.388, 8.178], [0.745, 3.134, 7.6], [2.263, 9.638, 9.876], [5.453, 6.679, 23.108], [9.044, 4.588, 17.355], [6.868, 0.474, 19.784], [9.111, 5.62, 19.107], [5.452, 2.795, 24.581], [6.968, 7.61, 20.158], [3.702, 4.091, 24.211], [1.744, 1.27, 17.42], [1.953, 2.796, 24.583], [7.204, 9.342, 24.208], [10.703, 0.312, 22.822], [7.202, 2.842, 22.626], [8.965, 3.706, 19.86], [5.455, 8.047, 24.579], [5.452, -0.012, 24.633], [5.69, 4.977, 17.093], [3.701, 2.841, 22.626], [0.46, 7.778, 20.489], [3.703, 9.342, 24.208], [5.571, 9.592, 20.741], [7.2, 4.092, 24.211], [8.978, 2.57, 18.138], [8.255, 7.3, 18.334], [7.035, 2.418, 18.964], [3.703, 0.314, 22.819], [8.862, 1.072, 20.944], [8.951, 6.678, 23.109], [10.706, 8.092, 22.622], [1.813, 9.482, 20.806], [7.941, 9.328, 15.676], [10.703, 9.339, 24.21], [1.95, 1.536, 21.083], [3.704, 5.564, 22.822], [4.976, 4.162, 20.223], [7.151, 5.542, 19.923], [1.952, 6.678, 23.106], [7.914, 9.302, 19.689], [5.566, 1.748, 20.958], [0.409, 6.398, 19.134], [8.953, 8.047, 24.58], [8.952, -0.012, 24.638], [6.91, 3.619, 20.552], [3.578, 2.92, 14.526], [5.8, 8.05, 18.392], [10.704, 2.839, 22.629], [9.059, 9.152, 17.902], [0.279, 0.566, 20.5], [3.562, 2.542, 20.35], [0.233, 1.677, 18.847], [5.454, 1.428, 23.108], [3.704, 8.091, 22.624], [1.952, 5.237, 24.634], [5.452, 5.238, 24.635], [3.591, 5.64, 19.936], [1.952, 1.428, 23.11], [8.954, 2.797, 24.583], [8.432, 0.754, 14.474], [2.434, 4.122, 20.099], [8.949, 5.237, 24.637], [7.201, 5.564, 22.821], [2.314, 6.944, 20.946], [7.206, 8.092, 22.623], [1.952, 8.046, 24.578], [7.205, 0.316, 22.82], [1.954, -0.013, 24.636], [3.722, 8.856, 20.761], [10.702, 4.092, 24.212], [10.351, 9.357, 19.412], [5.045, 6.985, 20.864], [9.039, 6.983, 20.95], [8.955, 1.429, 23.112], [10.7, 5.564, 22.823], [3.159, 6.966, 17.006], [3.199, 1.525, 18.684], [0.106, 6.547, 13.688], [3.389, 6.262, 18.091], [6.459, 1.964, 15.911], [5.13, 9.136, 18.393], [0.66, 4.486, 15.489], [2.071, 7.749, 17.166], [0.825, 3.475, 16.275], [7.048, 6.2, 15.661], [8.198, -0.206, 15.063], [5.689, 1.178, 15.574], [0.733, 4.182, 13.162], [3.87, 9.089, 18.693], [0.581, 9.933, 16.986], [5.694, 10.268, 18.174], [3.834, 6.944, 16.009], [2.708, 4.378, 12.533], [6.336, 5.604, 16.386], [8.414, 0.57, 17.9], [10.432, 2.531, 16.408], [1.896, 3.341, 16.928], [9.413, 5.807, 15.522]]}, "run_times": ["melt and quench of 2 cells with the learned potential PET-MAD, 64 runs (167 atoms): 2,391 to 5,762 s each on 4 vCPUs (AMD EPYC, Intel Xeon).", "r²SCAN relaxation, 122 runs (167 atoms): 195 to 1,183 s each on 16 vCPUs (AMD EPYC, Intel Xeon).", "HSE06 single point, 4 runs (167 atoms): 502 to 599 s each on 16 vCPUs (AMD EPYC).", "r²SCAN relaxation (167 atoms): 534 s on 16 vCPUs (AMD EPYC)."]}